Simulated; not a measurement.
{"formula": "YMn2PaO8", "space_group": "C2", "property": "refractive index and optical absorption", "method": {"name": "r²SCAN+U by independent particles, moved to HSE06's gap, without excitons, local fields, phonons or spin–orbit coupling", "program": "dft", "known_error": "We have no test on magnets, and in our tests on 54 other crystals with direct gaps over 1.2 eV, it missed the refractive index measured below the gap by 3% on average."}, "notes": ["In a magnet one shift for all transitions is crude, and those within an ion's own shell, which colour many such crystals, are missing. If p, d or f levels of Pa form a band edge, spin–orbit coupling mixes them, which can brighten a weak or forbidden transition, though not one that parity forbids, and can shrink the spread between polarisations. r²SCAN+U misplaces the f levels of Pa, so the transitions from or to them are unreliable.", "The onsets share the error of HSE06's gap. In our tests on 44 magnetic insulators of 3d metals, HSE06 missed the measured gap, mostly an edge of absorption, by 0.7 eV on average, and was usually too wide.", "Coordinates of k are in the reciprocal axes of the conventional cell.", "The remaining notes are on the crystal's structure and ground state.", "Few compounds of Pa have been made, so a missing competing phase is likelier than usual.", "In our tests on oxides, the gap in r²SCAN with a U missed measured ones by 0.5 eV on average, and was about as often too wide as too narrow.", "r²SCAN+U can choose the wrong magnetic order, or give one to a crystal that really has none."], "caution": "The crystal's structure or ground state is in some doubt; see the notes after the results.", "values": {"refractive_index_at_long_wavelengths": 2.38, "electronic_permittivity": 5.64, "refractive_index_at_589_nm": 2.5, "refractive_index_at_589_nm_by_polarisation": {"along b": 2.42, "at 63° from c": 2.46, "at 27° from a": 2.61}, "birefringence_at_long_wavelengths": 0.157, "birefringence_at_589_nm": 0.189, "abbe_number": 14, "onset_of_direct_absorption_at_1_per_μm_eV": 3.11, "onset_above_band_gap_eV": 0.24, "onset_of_direct_absorption_at_10_per_μm_eV": 3.61, "direct_absorption_at_589_nm_per_μm": 0, "efficiency_of_an_ideal_solar_cell_0.5_μm_thick_by_direct_absorption_percent": 3.5}, "structure": {"cell": {"a": 6.54, "b": 10.699, "c": 4.849, "beta": 126.61}, "sites": [["Y", "2a", 0, 0, 0], ["Mn", "2a", 0, 0.5551, 0], ["Mn", "2b", 0, 0.7074, 0.5], ["Pa", "2b", 0, 0.2841, 0.5], ["O", "4c", 0.1425, 0.4296, 0.8984], ["O", "4c", 0.155, 0.8327, 0.413], ["O", "4c", 0.2276, 0.5967, 0.4744], ["O", "4c", 0.2318, 0.6705, 0.9787]], "relaxed_in": "r²SCAN+U (U = 1.7 eV on Mn)", "starting_structure": "a calculated one from the Alexandria database"}, "ground_state": {"method": "r²SCAN+U", "program": "dft", "energy_above_hull_meV_per_atom": 92, "magnetic_order": "ferromagnetic"}, "notes_on_the_results": {"notes": ["Every transition is moved up by 1.16 eV, which makes the least direct gap 2.99 eV, as in HSE06. The band gap in HSE06 is 2.87 eV, and without phonons nothing is absorbed between the two.", "The transition across r²SCAN+U's least direct gap, at a point near k = (0.05, 1, 0.32), is weak: its Kane energy 2|p|²/m is 0.10 eV, as a mean over polarisations. The first transition at that point whose mean Kane energy is 1 eV or more lies 2.83 eV higher.", "Some polarisation reaches 1 per μm at 3.01 eV, and at 3.25 eV all of them do, a spread of 0.24 eV. The first polarisation lies at 5° from c and the last along b, 90° apart.", "Up to 10 eV, the mean ε₂, smoothed by 0.1 eV, has a peak of 7.1 at 5.8 eV.", "Sunlight (AM1.5G) offers 2.6 mA/cm² above the band gap of 2.87 eV, of which a film 500 nm thick on a mirror, with no reflection at its front, absorbs 1.5 by direct transitions. With only the radiative loss of a perfect absorber with that gap, a film's efficiency would be 3.5%.", "The remaining notes are on the crystal's structure and ground state.", "The crystal's relaxation moved far from the starting structure.", "The crystal's relaxation began in space group I-4 with 12 atoms in the primitive cell, and didn't keep that symmetry.", "The gap depends on the magnetic order: on the k-points of the final runs in r²SCAN+U, an order with opposed spins at +1.6 meV per Mn has a gap about 0.4 eV wider than the given order's."]}, "run_times": {"this_property": ["HSE06 single point with band energies (12 atoms, 60 k-points, bands at 9 k-points, spin-polarised): 3.4 min on 16 vCPUs (Intel Xeon).", "r²SCAN+U single point with independent-particle optics, 2 runs (12 atoms, 384 k-points, spin-polarised): 96 s (1 k-point for the optics, 44 empty bands) and 7.0 min (60 empty bands, k·p interpolation between the k-points) on 16 vCPUs (Intel Xeon).", "Together these used 3.2 vCPU-hours."]}}